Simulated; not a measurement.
{"formula": "Ag2MnGeS4", "space_group": "I-42m", "property": "effective masses", "method": {"name": "r²SCAN without spin–orbit coupling or phonons, as the bare bands' conductivity masses, averaged over each edge's carriers at 300 K", "program": "The DFT code and BoltzTraP2 26.3.1", "known_error": "We have no test on magnets, whose masses depend strongly on the functional."}, "notes": ["A carrier's mass is the harmonic mean over directions.", "The distance to the next band is the least at one k-point, among the states within 0.1 eV of the edge.", "The masses are averaged over magnetic domains.", "The moments are held in their order, which a real crystal may have lost at 300 K. Another order, even of nearly the same energy, can halve or double a heavy mass.", "The remaining notes are on the crystal's structure and ground state.", "r²SCAN can choose the wrong magnetic order, or give one to a crystal that really has none."], "caution": "The crystal's structure or ground state is in some doubt; see the notes after the results.", "values": {"electron_mass_mₑ": 0.34, "electron_masses_by_direction_mₑ": {"in the ab plane": 0.32, "along c": 0.39}, "electron_density_of_states_mass_mₑ": 0.32, "effective_density_of_conduction_states_at_300_K_per_cm3": 4.5e+18, "distance_to_the_next_conduction_band_of_its_spin_eV": 1.04, "hole_mass_mₑ": 2.1, "hole_masses_by_direction_mₑ": {"in the ab plane": 2.1, "along c": 2.0}, "hole_density_of_states_mass_mₑ": 3.9, "effective_density_of_valence_states_at_300_K_per_cm3": 1.9e+20, "distance_to_the_next_valence_band_of_its_spin_eV": 0.0}, "structure": {"cell": {"a": 5.475, "c": 11.79}, "sites": [["Ag", "4d", 0, 0.5, 0.25], ["Mn", "2a", 0, 0, 0], ["Ge", "2b", 0, 0, 0.5], ["S", "8i", 0.2346, 0.2346, 0.3892]], "relaxed_in": "r²SCAN", "starting_structure": "a calculated one from the Alexandria database"}, "ground_state": {"method": "r²SCAN", "program": "dft", "energy_above_hull_meV_per_atom": 22, "magnetic_order": "antiferromagnetic"}, "notes_on_the_results": {"notes": ["The magnetic cell is twice as large as the crystal's primitive cell. That folds the bands, so the next band can be the same one, brought from another wavevector.", "The remaining notes are on the crystal's structure and ground state.", "The crystal lies 22 meV per atom above another structure of this formula, one built by analogy with a form of Li₂MnGeS₄, in space group Pna2_1.", "Without a U, the gap in r²SCAN of a compound with moments on an open d shell can be several times too narrow."]}, "run_times": {"this_property": ["r²SCAN single point with band energies, 6 runs (16 atoms, 128 k-points, spin-polarised): from 28 s (bands at 46 k-points) to 1.9 min (bands at 320 k-points) on 16 vCPUs (AMD EPYC), summing to 7.1 min.", "BoltzTraP2, band interpolation and Boltzmann transport (16 atoms, 10 bands, 790 irreducible k-points): 20 s on 4 vCPUs (Intel Xeon).", "Together these used 1.9 vCPU-hours."]}}